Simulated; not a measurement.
{"formula": "SrPdGa2", "space_group": "R-3m", "property": "magnetic ground state among collinear orders", "method": {"name": "r²SCAN", "program": "dft", "known_error": "On metals with no moment on V to Ni or in an f shell in our tests, it told rightly whether a magnet has a net moment or is an antiferromagnet in 4 of 7, gave moments to 7 of 18 that have no magnetic order, and made weak magnets' moments several times too large. Its competing phases and elements may have used any of our builds. Put on one zero, their energies agreed within 0.13 meV per atom in nine of ten, but about one magnetic run in fifty ended in another state."}, "notes": ["The moments are spins alone, and a site's is that within a sphere whose radius is about 0.4 of its atom's shortest bond.", "The polarisation is averaged over about 0.1 eV."], "caution": "Some of these results are doubtful; see the notes after them.", "structure": {"cell": {"a": 4.315, "c": 16.819}, "sites": [["Sr", "3a", 0, 0, 0], ["Pd", "3b", 0, 0, 0.5], ["Ga", "6c", 0, 0, 0.2033]], "relaxed_in": "r²SCAN", "starting_structure": "a calculated one from the Alexandria database"}, "values": {"magnetic_order": "ferromagnetic", "kind_of_order_is_decided_in_this_method": true, "net_moment_μB_per_formula_unit": 0.62, "magnetisation_T": 0.079, "site_moments_μB": {"Sr": 0.08, "Pd": 0.11, "Ga": 0.05}, "spin_polarisation_at_fermi_level_percent": 28, "list_of_orders": [{"order": "parallel spins", "energy_meV_per_magnetic_atom": 0}, {"order": "no moments", "energy_meV_per_magnetic_atom": 12.7}]}, "ground_state": {"method": "r²SCAN", "program": "dft", "energy_above_hull_meV_per_atom": 83}, "notes_on_the_results": {"notes": ["By their coarse meshes of k-points, the list's energies can be several meV off.", "Another structure of this formula, one built by analogy with a form of SrPdIn₂, in space group Cmcm, lies 42 meV per atom below the crystal.", "DFT often gives a metal weak moments that the real one lacks, so this one's may not be real.", "This is the lowest state found from five collinear starts. The list's distances and energies, per Pd, are from rougher runs with fewer k-points, on the structure relaxed from parallel spins. With the two compared states relaxed and with the full k-points, the best other state lies 17.1 meV per Pd higher. Most of the moment lies outside the spheres of the atoms that count as magnetic, so these energies aren't couplings between those atoms' spins."]}}